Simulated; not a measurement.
{"step": "Co(acac)3* → Co(CH3C(O)CHC(CH2)O)(acac)2* + H*", "covered_by": "H*, 16 in the cell, or 10.2 a nm²", "abbreviations": {"acac": "acetylacetonate, C5H7O2"}, "face": "CoSi(100)", "about": "Part of a network of reactions for the thermal atomic layer deposition of CoSi on itself. The slab was cut from the crystal at rev-vdW-DF2's lattice (a = 4.419 Å), and is 7.5 Å thick, with its lowest 50% of atoms held and Co and Si outermost. In rev-vdW-DF2 it had the lowest surface energy, by only 1 to 3%, of 29 endings of 6 low-index faces that aren't polar, each in its smallest cell, at chemical potentials midway between those of the film's equilibria with its two neighbouring solids. In rev-vdW-DF2's tests of this slab with Cl, CO and an adatom, a finer k-mesh than the energies' moved an energy of adsorption by up to 0.008 eV (0.5%), a wider cell (where the site was the same) by 0.005 eV (0.3%), and more held layers by 0.01 eV (0.7%), where the percentages are of those energies' mean size. The clean slab has no moment in rev-vdW-DF2, but r²SCAN+rVV10 has a magnetic state that is 20 meV an atom lower, which isn't used.", "method": "Plane-wave PAW DFT in our DFT code. rev-vdW-DF2 made the structures and vibrations, from starts that learned potentials proposed, and r²SCAN+rVV10, optB88-vdW and RPBE are single points on those structures. optB88-vdW is close kin to rev-vdW-DF2, so their agreement shows little. RPBE has no dispersion, so it binds large fragments too weakly, to the slab and to each other. A star marks what is adsorbed. Energies are electronic, with no zero-point energy unless they say so. PET-MAD ran with D3 dispersion. The slab is Co64Si64, with its lowest 64 atoms held, in a cell of 1.56 nm² by 27.5 Å, with a dipole correction. Its k-mesh is 2×2 shifted for structures and 2×2 shifted for energies, which are extrapolated from a Gaussian smearing of 0.2 eV. Each energy had a search for lower electronic states. rev-vdW-DF2's also tested for a magnet, and the other methods have spin only where it found one. In a bond or a structure the slab's atoms are marked (s) and the layer's (l), and z is from the slab's highest atom under the layer alone. Atoms count as bonded within 1.22 times the sum of their covalent radii plus 0.1 Å, and hollows of different stacking aren't told apart. Wavenumbers are with the slab held still, so by the reduced mass the stretch of a bond to one of its atoms is too low, by up to about half where that atom is much the lighter. The layer is held still too, so the stretch of a heavy atom's bond to one of its light atoms can be several times too low. The layer's copies are spectators, and whatever the equation names is added to them. Every structure has that same count, which stay whole on the slab but are arranged anew, and its energy is taken against the layer alone, as its own search arranged it, which needn't be the lowest way. What is added can squeeze the spectators into the rest of a small cell, which can cost more than on a wide face at this coverage. Only a metal atom that is added, bare or in a complex, may bond to spectators, and not if one of its ligands is their like. Any other bond to one counts as another species, and so as another step. Whether such a layer would form, or last at a process's temperature, isn't tested here. Each reactant and product is at its lowest found, in a cell of its own with the whole layer. But Co(acac)3* was sought by landing the free molecule, so a lower form may lie behind a barrier. A path may pass through such a form, and the values still count from the given one.", "the_layer_alone_in_rev-vdW-DF2": {"copies_by_their_bonds": {"H to 1 Co": 8, "H to 1 Co and 1 Si": 8}}, "search": "The learned potential PET-MAD began 18 scans and 40 guesses with the bonds half made, tried tops in 64 further arrangements of the spectators, and refined the lowest. DFT tried 3 of its lowest paths, and a lower one may exist. Moves between sites, of the spectators too, are taken to be faster than the step.", "known_errors": ["Against 15 barriers of small molecules on Ru, Rh, Ir and NiAl, derived from measurements (three are those of functionals that match molecular beams, one of them RPBE), the mean absolute error was 0.41 eV (46% of the mean size) in rev-vdW-DF2, 0.50 (55%) in r²SCAN+rVV10, 0.35 (39%) in optB88-vdW and 0.16 (18%) in RPBE. On average rev-vdW-DF2 put the 7 from the gas 0.56 eV (77%) too low, the 5 splittings on the surface 0.29 eV (31%) too low and the 3 recombinations 0.28 eV (22%) too high. In rev-vdW-DF2, 29 differences between them of over 0.2 eV (0.87 on average) were 58% off, and 86% had the right sign. So rev-vdW-DF2 missed our pass mark (0.2 eV and 25%, with differences under 50% off and 85% right in sign). RPBE met it. Trends between faces are barely tested. No measured case had a halogen, a precursor or a large ligand, or was on Mo or a silicide.", "In all 26 whole reactions that were checked against tabulated enthalpies (of metal halides, carbonyls and RuO₄), all four methods put the way from the gaseous precursor to the film too far uphill, by a mean 1.6 to 1.9 eV a molecule (47% to 57% of the mean size). Their spread doesn't show this error, and how it's shared among the steps is unknown.", "That check is of clean faces. Among spectators only two values were checked, water's binding among O on Ru and CO's barrier to burning among O on Rh (with 0.44 of a layer, against the measured 0.5), and the mean absolute error was 0.18 eV (20% of the mean size) in rev-vdW-DF2, 0.33 (37%) in r²SCAN+rVV10, 0.18 (21%) in optB88-vdW and 0.27 (30%) in RPBE. These are too few for a pass.", "A lower arrangement may exist. A fragment that is no step's reactant has seldom had such a start.", "Of 161 random states and tops on covered faces, a search twice as long from another seed found one lower by over 0.1 eV for 29 (18%), by 1.12 eV at most, and only a higher one for 25. It found one for 1 of the 2 that had none.", "In 14 random cases with no spin in the narrower cells, VASP's r²SCAN+rVV10 gave the saddles' heights over their two ends within 0.008 eV of this program's on average (1.0% of their mean size), and 0.04 eV at worst."], "outcome": "The top is a saddle that was converged on DFT's forces, with a negative curvature along its mode. DFT relaxations from its two sides gave the structures before and after it. Those could stop at 0.05 eV/Å, so either may be a shelf and no true minimum.", "top_above_the_reactants_eV": {"covered": {"rev-vdW-DF2": 1.08, "r²SCAN+rVV10": 0.92, "optB88-vdW": 1.31, "RPBE": 3.48, "range": "2.56 eV, 151% of their mean size (0.39 eV without RPBE)"}, "clean": {"rev-vdW-DF2": 0.73, "r²SCAN+rVV10": 0.72, "optB88-vdW": 0.82, "RPBE": 1.01}}, "top_above_the_free_molecule_eV": {"covered": {"rev-vdW-DF2": 0.38, "r²SCAN+rVV10": 0.15, "optB88-vdW": 0.38, "RPBE": 3.88, "range": "3.73 eV, 311% of their mean size (0.23 eV without RPBE)", "signs": "agree"}, "clean": {"rev-vdW-DF2": -1.43, "r²SCAN+rVV10": -1.83, "optB88-vdW": -1.5, "RPBE": 1.8}}, "rise_of_the_top_from_the_clean_face_eV": {"rev-vdW-DF2": 1.82, "r²SCAN+rVV10": 1.98, "optB88-vdW": 1.88, "RPBE": 2.08, "range": "0.26 eV, 13% of their mean size (0.16 eV without RPBE)", "signs": "agree"}, "rates": {"about": "By transition-state theory, at kT/h over the highest in free energy of the top and the two sides, with no tunnelling, diffusion or count of equivalent paths. Where two fragments meet, a constant is per site, and is to be multiplied by both coverages. The adsorbate's atoms vibrate harmonically on a rigid slab, with imaginary modes and those under 50 cm⁻¹ raised to that, which understates the entropy of what is loosely bound. They leave out the layer's own vibrations and the entropy of its arrangements. The products apart have no energy here, so no rise to them is counted.", "°C": [200, 300, 400], "forward": {"rev-vdW-DF2_zero_point_change_to_the_top_eV": -0.23, "rev-vdW-DF2_prefactor_over_the_top_at_300_°C_per_s": "3.5e+09", "log10_rate_constant_per_s": {"rev-vdW-DF2": [0.5, 2.1, 3.2], "r²SCAN+rVV10": [2.2, 3.5, 4.4], "optB88-vdW": [-1.9, 0.1, 1.5], "RPBE": [-25.0, -19.0, -14.7], "range": [27.2, 22.5, 19.1], "range_without_RPBE": [4.1, 3.4, 2.9]}}, "from_the_gas": {"about": "Of an ideal gas that is trapped at every collision, and then either leaves or takes this step, on 15 sites a nm². It assumes a free way to where the path begins, which may be a ready hole in the layer, so the real chance may be orders of magnitude lower.", "collisions_per_site_and_s_at_10_Pa": [4300.0, 3900.0, 3600.0], "log10_chance_per_collision_if_the_way_in_is_free": {"rev-vdW-DF2": [-11.7, -11.3, -10.9], "r²SCAN+rVV10": [-9.2, -9.2, -9.1], "optB88-vdW": [-11.7, -11.3, -10.9], "RPBE": [-48.9, -42.0, -37.1], "range": [39.7, 32.8, 28.0], "range_without_RPBE": [2.5, 2.1, 1.8]}}}, "in_rev-vdW-DF2": {"apart": {"Co(acac)3*": "it lies clear of the slab", "H*": "H to 1 Co"}, "along_the_path": {"before": {"eV_against_the_top_on_the_structures_mesh": -1.0, "parting_C25–H28_Å": 1.1, "bonded": "C to 1 Co (×2); O to 1 Si; O to 1 Co"}, "top": {"eV_against_the_top_on_the_structures_mesh": 0.0, "parting_C25–H28_Å": 1.65, "bonded": "C to 1 Co (×2); O to 1 Si; H to 1 Co; O to 1 Co"}, "after": {"eV_against_the_top_on_the_structures_mesh": -0.25, "parting_C25–H28_Å": 2.35, "bonded": "C to 1 Co (×2); O to 1 Si; C to 1 Si; H to 1 Co and 1 Si; O to 1 Co"}}, "at_the_top": {"bonds_to_the_slab_Å": {"C8–Co(s)": [2.13], "C10–Co(s)": [2.05], "O15–Si(s)": [1.77], "H28–Co(s)": [1.73], "O29–Co(s)": [2.04]}, "own_bonds_Å": {"C2–C6": 1.51, "Co1–O7": 1.92, "C6–O7": 1.27, "C6–C8": 1.43, "C8–C10": 1.44, "C10–C11": 1.51, "Co1–O15": 1.98, "C10–O15": 1.45, "C16–C20": 1.5, "Co1–O21": 1.91, "C20–O21": 1.28, "C20–C22": 1.42, "C22–C24": 1.44, "C24–C25": 1.38, "Co1–O29": 1.94, "C24–O29": 1.36, "C30–C34": 1.51, "Co1–O35": 1.89, "C34–O35": 1.28, "C34–C36": 1.4, "C36–C38": 1.4, "C38–C39": 1.51, "Co1–O43": 1.88, "C38–O43": 1.28}, "bader_charge_e": -1.08, "bader_charges_e": {"Co1": 1.4, "C2": 0.01, "C6": 0.78, "O7": -1.07, "C8": -0.12, "C10": 0.29, "C11": 0.01, "O15": -1.23, "C16": 0.01, "C20": 0.75, "O21": -1.05, "C22": -0.15, "C24": 0.59, "C25": -0.08, "O29": -1.06, "C30": 0.02, "C34": 0.75, "O35": -1.07, "C36": -0.05, "C38": 0.75, "C39": 0.02, "O43": -1.05}, "work_function_eV": {"the_layer_alone": 4.95, "with_it": 3.49}, "wavenumbers_cm-1": "851i 36 44 55 59 77 86 91 98 100 107 117 128 131 154 164 169 176 179 198 215 221 227 239 253 262 266 273 284 297 325 345 357 362 386 397 420 423 435 449 458 466 528 541 553 580 597 624 634 635 654 665 670 675 681 759 773 776 786 787 897 905 927 935 941 946 964 967 984 987 991 1000 1003 1006 1008 1015 1016 1021 1062 1161 1177 1195 1234 1258 1270 1318 1334 1340 1343 1344 1347 1384 1393 1395 1403 1410 1412 1420 1421 1424 1427 1429 1436 1449 1454 1474 1512 1525 1551 2882 2928 2934 2952 2954 2973 3001 3004 3009 3012 3026 3042 3042 3048 3051 3052 3053 3076 3119 3150", "to_the_nearest_spectators_Å": ["H26–H(l) 1.97", "H13–H(l) 1.99", "H19–H(l) 2.25"], "structure_Å": "Co1 0.00 0.00 3.15; C2 -0.15 4.17 3.37; H3 0.94 4.30 3.44; H4 -0.57 4.24 4.39; H5 -0.59 4.97 2.75; C6 -0.48 2.80 2.83; O7 0.36 1.89 3.12; C8 -1.75 2.62 2.19; H9 -2.46 3.41 2.43; C10 -2.31 1.35 1.84; C11 -3.63 0.96 2.48; H12 -3.42 0.50 3.45; H13 -4.22 0.25 1.88; H14 -4.24 1.86 2.62; O15 -1.37 0.25 1.74; C16 0.11 -4.17 3.43; H17 -0.94 -4.33 3.18; H18 0.22 -4.28 4.52; H19 0.73 -4.94 2.94; C20 0.54 -2.79 3.03; O21 -0.34 -1.87 3.22; C22 1.86 -2.57 2.56; H23 2.59 -3.35 2.78; C24 2.33 -1.23 2.36; C25 3.66 -0.86 2.43; H26 3.88 0.21 2.51; H27 4.40 -1.57 2.81; H28 3.90 -0.97 0.81; O29 1.44 -0.32 1.89; C30 -2.56 0.56 6.40; H31 -2.40 0.63 7.48; H32 -3.05 1.47 6.04; H33 -3.25 -0.28 6.19; C34 -1.27 0.34 5.65; O35 -1.40 0.30 4.38; C36 -0.06 0.20 6.35; H37 -0.08 0.27 7.43; C38 1.16 -0.03 5.72; C39 2.43 -0.15 6.52; H40 2.24 -0.06 7.60; H41 3.14 0.62 6.21; H42 2.90 -1.13 6.32; O43 1.34 -0.14 4.46; Co(s) -2.11 2.41 0.10; Si(s) -0.96 0.19 0.02; Co(s) 3.68 -1.38 -0.86; Co(s) 1.14 -0.76 -0.08; H(l) 4.68 1.33 1.10; H(l) -3.46 -0.71 0.32; H(l) 1.38 -6.20 1.20"}}, "notes": ["Co(acac)3* is bound differently on the clean face (C to 1 Co (×2); O to 1 Si; O to 1 Co), so the two faces' values are of unlike states.", "In RPBE the reactant lies above the free molecule at this structure, so barriers and rates from that state mean little there."], "run_times": ["a search for a fragment's layers with the learned potential PET-MAD (165 atoms): 6,448 s on 16 vCPUs (Intel Xeon).", "anneals by molecular dynamics, and relaxations with a learned potential, and not DFT (144 atoms): 47 s on one shared H100.", "relaxations with a learned potential, and not DFT (144 atoms): 1 s on one shared H100.", "rev-vdW-DF2 relaxation of a slab in our DFT code, 4 runs (144 atoms): 123 to 362 s each on 16 vCPUs (AMD EPYC, Intel Xeon).", "rev-vdW-DF2 single point on a slab in our DFT code, with a search for lower electronic states, 4 runs (144 to 187 atoms): 45 to 1,797 s each on 16 vCPUs (AMD EPYC, Intel Xeon).", "a search for a fragment's poses with the learned potential PET-MAD (171 atoms): 3,131 s on 16 vCPUs (AMD EPYC).", "a search for a step's saddles with the learned potential PET-MAD, 2 runs (171 to 187 atoms): 2,667 to 5,857 s each on 16 vCPUs (AMD EPYC, Intel Xeon).", "a search for a fragment's poses among spectators with the learned potential PET-MAD (187 atoms): 1,911 s on 16 vCPUs (AMD EPYC).", "rev-vdW-DF2 search for a saddle and its ends in our DFT code, with the learned potential PET-MAD choosing the steps (187 atoms): 4,930 s on 16 vCPUs (Intel Xeon).", "r²SCAN+rVV10 single point on a slab in our DFT code, with a search for lower electronic states, 2 runs (144 to 187 atoms): 218 to 376 s each on 16 vCPUs (AMD EPYC).", "optB88-vdW single point on a slab in our DFT code, with a search for lower electronic states, 2 runs (144 to 187 atoms): 55 to 79 s each on 16 vCPUs (AMD EPYC).", "RPBE single point on a slab in our DFT code, with a search for lower electronic states, 2 runs (144 to 187 atoms): 41 to 46 s each on 16 vCPUs (AMD EPYC).", "rev-vdW-DF2 force constants of an adsorbate by finite differences in our DFT code, 8 runs (187 atoms): 1,163 to 2,912 s each on 16 vCPUs (AMD EPYC, Intel Xeon)."]}